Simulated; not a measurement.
{"film": "amorphous SiO₂ of ordinary density, built by bond switching", "gas": "He", "method": "Plane-wave PAW DFT in VASP 6.6.1, at Γ, in fixed periodic cells with one neutral molecule or atom of the gas. The learned potential PET-MAD-S 1.6, with D3, proposed the sites and paths, and chose the optimiser's steps. Any structure here was then relaxed on r²SCAN+rVV10's own forces, with a cutoff of 400 eV and VASP's standard PAW datasets for most non-metals. Those settings also gave the vibrations, and leave multiple bonds such as N₂'s about 1% too long. Energies are single points at those structures, with more accurate datasets and a cutoff of 600 eV, in r²SCAN+rVV10, rev-vdW-DF2, PBE0-D3(BJ) and r²SCAN. The last lacks long-range dispersion, and any of them may prefer another site or path than the first's. Spin is assumed to be absent. Energies have no zero-point or thermal term, unless they say so.", "cells": "The film is modelled by 5 periodic cells, with no surface, which were chosen from 12 for a low energy and a wide gap. Each was built from chosen groups, with no dangling bond, by Wooten, Winer and Weaire's bond switching on our own rough springs, at a chosen 2.2 g/cm³, so its chemistry is assumed, and a deposited film has more defects. The learned potential PET-MAD-S 1.6 then relaxed each, with or without a brief anneal, and kept whichever of 50 or more local disturbances lowered it, and r²SCAN+rVV10 relaxed it to zero stress. This case tried 5 of them, with their atoms relaxed again in VASP.", "check_against_measurements": "This case is in a set that passed. r²SCAN+rVV10's medians, with zero-point energy, were compared with measurements by marks that were set beforehand. For He, Ne, H₂, O₂, Ar and N₂ in plain, melt-quenched amorphous SiO₂ they're 0.07 eV from silica glass's heats of solution on average, and five bind too strongly. That passes the mark of 0.1 eV, but is 64% of their mean size, so it shows little more than that they're small. SiO₂ of ordinary density that was built by bond switching does the same.", "known_errors": "These are in r²SCAN+rVV10, with percentages of the values' mean size. A case's cells scatter by 0.12 eV (33%) on average, as a standard deviation, so a median of five is itself rough. In cells of 22 films, nearly all of light elements, eight k-points, relaxing at the final settings, or single points in a second code (our DFT code) each moved the value by at most 0.006 eV (under 2%) on average, as did eight copies of the cell with one molecule, in the learned potential. A harder search from another seed found a site more than 0.05 eV lower in 1 of 30 cells, by 0.38 eV (57% of that one).", "film_alone": {"atoms_in_a_cell": {"Si": 36, "O": 72}, "density_g_per_cm3": 2.24, "median_gap_at_Γ_eV": {"r²SCAN+rVV10": 6.28, "rev-vdW-DF2": 5.5, "PBE0-D3(BJ)": 8.31, "r²SCAN": 6.41}}, "definitions": "A cell's energy of solution is that of moving one molecule or atom from the vacuum to the lowest site found in that cell, and is negative where it binds. The gas has to stay whole, with no new covalent bond, though it may bind to a metal's ion, and H₂O, NH₃, HF and H₂ to any cation. The potential relaxed it from dozens of starts in each cell, and r²SCAN+rVV10 from the lowest few of those. A real film also has rare sites that cells so small lack, which could hold the first of a gas more tightly. The gas's vibrations are harmonic, with the film held. One whose force constant is negative or under 0.05 eV/Å² is listed as soft, and is raised to that wherever it's used. The film's strain energy is that of its atoms as they stand, with the gas taken away, minus the relaxed film's. Two of the film's atoms count as bonded up to 0.33 Å beyond their covalent radii's sum, but not a metal to a metal, Si or Ge, nor two cations that only share an edge. A bond is listed as broken or made only if their distance also changes by more than 0.5 Å.", "cells_with_a_value": 5, "median_energy_of_solution_eV": {"r²SCAN+rVV10": -0.04, "rev-vdW-DF2": -0.05, "PBE0-D3(BJ)": -0.05, "r²SCAN": -0.01}, "methods_with_dispersion_agree": {"on_the_sign": true, "spread_eV": 0.01}, "r²SCAN+rVV10's_median_with_the_gas's_zero-point_energy_eV": -0.03, "by_cell": {"cell 1": {"energy_above_the_free_gas_eV": {"r²SCAN+rVV10": -0.04, "rev-vdW-DF2": -0.06, "PBE0-D3(BJ)": -0.05, "r²SCAN": -0.01}, "r²SCAN+rVV10": {"zero-point_energy_above_the_free_gas's_eV": 0.01, "gas's_wavenumbers_per_cm": ["soft", 60, 90], "nearest_contacts_Å": "He···O 3.06, He···O 3.09, He···O 3.19, He···O 3.22, He···O 3.40, He···O 3.43", "gas's_Bader_charge": -0.01, "from_its_centre_to_the_untouched_film's_nearest_atom_Å": 3.05, "film's_largest_move_Å": "O 0.02", "film's_strain_energy_eV": 0.0, "film's_bonds_changed": "none", "film's_atoms_within_4_Å_of_that_centre": "O 2.90 -0.95 -0.18; O -0.74 2.22 2.02; O -0.69 3.09 -0.38; O -0.85 -1.26 -2.84; O 0.39 0.27 3.37; O -2.32 -2.14 1.35; O 1.67 -1.88 -2.34; O -2.12 0.17 2.81; Si -0.93 1.18 3.21; O 2.57 -1.00 2.48; Si 3.52 -0.50 1.25; Si 2.92 -2.10 -1.32; Si -0.94 3.54 1.15; Si 0.36 -2.30 -3.17; Si -3.04 -1.03 2.28; O 2.03 3.15 1.22; O 0.29 -3.98 -0.09"}}, "cell 2": {"energy_above_the_free_gas_eV": {"r²SCAN+rVV10": -0.04, "rev-vdW-DF2": -0.05, "PBE0-D3(BJ)": -0.05, "r²SCAN": -0.01}, "r²SCAN+rVV10": {"zero-point_energy_above_the_free_gas's_eV": 0.01, "gas's_wavenumbers_per_cm": ["soft", "soft", 70], "nearest_contacts_Å": "He···O 3.21, He···O 3.32, He···O 3.32, He···O 3.35, He···O 3.46, He···Si 3.57", "gas's_Bader_charge": 0.0, "from_its_centre_to_the_untouched_film's_nearest_atom_Å": 3.21, "film's_largest_move_Å": "O 0.02", "film's_strain_energy_eV": 0.0, "film's_bonds_changed": "none", "film's_atoms_within_4_Å_of_that_centre": "O -2.44 1.54 1.40; O 0.14 -0.98 -3.17; O -0.82 -2.82 -1.57; O 2.57 -2.05 -0.63; O -2.28 -0.78 -2.49; Si -1.15 -1.87 -2.82; O 2.03 2.09 -2.21; O -3.63 0.18 -0.42; Si -3.37 1.68 0.08; O 3.61 0.39 -1.04; O 2.92 2.61 0.31; O -0.10 -1.84 3.50; O -2.78 2.59 -1.13; Si 3.25 1.96 -1.14"}}, "cell 3": {"energy_above_the_free_gas_eV": {"r²SCAN+rVV10": -0.04, "rev-vdW-DF2": -0.05, "PBE0-D3(BJ)": -0.04, "r²SCAN": 0.0}, "r²SCAN+rVV10": {"zero-point_energy_above_the_free_gas's_eV": 0.02, "gas's_wavenumbers_per_cm": ["soft", 60, 130], "nearest_contacts_Å": "He···O 2.94, He···O 2.95, He···O 3.08, He···O 3.31, He···O 3.36, He···O 3.39", "gas's_Bader_charge": -0.01, "from_its_centre_to_the_untouched_film's_nearest_atom_Å": 2.93, "film's_largest_move_Å": "O 0.01", "film's_strain_energy_eV": 0.0, "film's_bonds_changed": "none", "film's_atoms_within_4_Å_of_that_centre": "O -1.82 1.23 1.95; O 0.52 -0.92 -2.76; O 3.01 -0.69 -0.06; O 2.51 1.58 -1.48; O 1.77 -2.70 0.94; O -2.93 -1.11 1.30; O -0.92 -3.27 0.40; O -0.87 1.35 -3.07; Si -3.18 0.48 1.45; Si 3.41 0.82 -0.34; O 0.83 -3.15 -1.45; Si 0.66 -3.53 0.11; Si 0.17 -2.49 -2.76; Si 0.14 0.30 -3.75; O -3.64 1.17 0.07; O -2.20 2.83 -1.35; O 3.30 1.73 1.00; Si 3.25 -2.10 0.68"}}, "cell 4": {"energy_above_the_free_gas_eV": {"r²SCAN+rVV10": -0.05, "rev-vdW-DF2": -0.06, "PBE0-D3(BJ)": -0.06, "r²SCAN": -0.01}, "r²SCAN+rVV10": {"zero-point_energy_above_the_free_gas's_eV": 0.01, "gas's_wavenumbers_per_cm": ["soft", 80, 90], "nearest_contacts_Å": "He···O 3.11, He···O 3.21, He···O 3.22, He···O 3.24, He···O 3.25, He···O 3.26", "gas's_Bader_charge": -0.01, "from_its_centre_to_the_untouched_film's_nearest_atom_Å": 3.1, "film's_largest_move_Å": "O 0.02", "film's_strain_energy_eV": 0.0, "film's_bonds_changed": "none", "film's_atoms_within_4_Å_of_that_centre": "O -1.41 2.70 0.63; O 2.92 -0.98 0.91; O -2.67 -0.10 1.79; O 2.96 0.29 -1.30; O -2.02 -2.44 0.73; O 0.34 -3.24 -0.19; O -0.61 -1.65 2.76; Si -2.07 -1.58 2.10; O -2.33 -0.76 -2.43; O -2.83 1.57 -1.30; Si 3.38 -1.12 -0.63; Si -2.01 2.90 -0.87; Si -1.26 -3.47 -0.28; O 2.57 -2.36 -1.27; O 1.68 2.42 -2.29; O -0.77 3.19 -1.82; O 1.42 2.35 2.69; O 0.93 0.07 3.82"}}, "cell 5": {"energy_above_the_free_gas_eV": {"r²SCAN+rVV10": -0.04, "rev-vdW-DF2": -0.05, "PBE0-D3(BJ)": -0.06, "r²SCAN": -0.01}, "r²SCAN+rVV10": {"zero-point_energy_above_the_free_gas's_eV": 0.01, "gas's_wavenumbers_per_cm": ["soft", 70, 110], "nearest_contacts_Å": "He···O 3.08, He···O 3.12, He···O 3.13, He···O 3.17, He···O 3.18, He···O 3.64", "gas's_Bader_charge": -0.01, "from_its_centre_to_the_untouched_film's_nearest_atom_Å": 3.07, "film's_largest_move_Å": "O 0.02", "film's_strain_energy_eV": 0.0, "film's_bonds_changed": "none", "film's_atoms_within_4_Å_of_that_centre": "O -0.67 -1.77 -2.42; O -0.86 -2.11 2.14; O 1.83 1.35 2.15; O -0.03 0.75 -3.08; O -0.73 1.76 2.55; O 1.82 -2.43 -2.01; Si -0.83 -0.57 -3.51; O -2.60 1.82 -1.84; O 2.95 -2.13 0.52; O -2.54 -0.21 2.65; O 2.43 1.20 -2.49; Si 0.73 2.40 2.74; Si -2.44 -1.78 2.27; O -3.52 -0.63 -1.32; O 3.11 2.21 -0.10; O -3.08 -2.10 0.84; Si 0.33 -3.03 -2.39; Si 1.18 1.77 -3.32; Si -1.69 0.87 3.49; Si 3.24 1.78 1.49"}}}, "run_times": ["r²SCAN+rVV10 relaxation and vibrations of the free gas, in VASP (1 atoms): 45 s on 16 vCPUs (AMD EPYC).", "single points in r²SCAN+rVV10, then rev-vdW-DF2, then r²SCAN, then PBE0-D3(BJ), in VASP, 16 runs (1 to 109 atoms): 185 to 1,744 s each on 16 vCPUs (AMD EPYC, Intel Xeon).", "r²SCAN+rVV10 relaxation of the film alone, in VASP, 5 runs (108 atoms): 242 to 429 s each on 16 vCPUs (AMD EPYC, Intel Xeon).", "the search for sites and paths with the learned potential PET-MAD-S 1.6, 5 runs (109 atoms): 566 to 1,376 s each on 16 vCPUs (AMD EPYC, Intel Xeon).", "r²SCAN+rVV10 relaxation of the gas at a site, in VASP, 20 runs (109 atoms): 150 to 433 s each on 16 vCPUs (AMD EPYC, Intel Xeon).", "r²SCAN+rVV10 search for the saddle at a top, in VASP, 17 runs (109 atoms): 286 to 619 s each on 16 vCPUs (AMD EPYC, Intel Xeon).", "r²SCAN+rVV10 relaxations from both sides of the highest top, in VASP, 5 runs (109 atoms): 620 to 1,029 s each on 16 vCPUs (AMD EPYC, Intel Xeon).", "single points in r²SCAN+rVV10, in VASP, 10 runs (108 atoms): 208 to 367 s each on 16 vCPUs (AMD EPYC).", "r²SCAN+rVV10 vibrations of the gas in the held film, in VASP, 10 runs (109 atoms): 278 to 471 s each on 16 vCPUs (AMD EPYC, Intel Xeon)."]}